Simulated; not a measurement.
{"material": "amorphous Si₀.₉Hf₀.₁O₂ on Ge", "family": "amorphous insulators on silicon, germanium and other cubic channels", "design": {"channel": "Ge", "host": "Si", "guest": "Hf", "share": 0.1, "nitrogen": 0}, "what": "one periodic stack of amorphous Si₀.₉Hf₀.₁O₂ and Ge(001), with two interfaces", "formula": "Hf5Ge88O110Si42", "method": "A stack is periodic, with two abrupt interfaces on Ge(001), and has no native oxide, interlayer, hydrogen or fixed charge. The insulator has just enough extra anions to take the electrons of the faces' cut bonds. The insulator was melted and quenched between the faces by the learned potential PET-MAD, with every mass set to 25 u, under restraints that keep the channel whole, its back bonds free of anions, the anions apart and the film unpolarised. Then r²SCAN relaxed it for up to about eight steps at one k-point, with the channel's inner planes held, and lined up the two sides by the potentials at their atoms. The insulator's edges are medians over 6 cells of the glass alone, which PET-MAD quenched and r²SCAN relaxed. They are from PBE0 with 1/ε∞ of exact exchange, in one snapshot of PET-MAD's zero-point and 300 K vibrations. The channel's edges are HSE06's at r²SCAN's lattice, with the valence edge raised as spin–orbit coupling raises r²SCAN's. The code is our DFT code, but for the channel's lattice and spin–orbit shift and the glass's ε∞, which are VASP's.", "check_against_measurements": {"summary": "This method failed its check, against internal photoemission from one group on 12 channels and photoemission from seven groups on silicon. Between channels, a change in the insulator's conduction edge over the channel's valence edge was 0.68 eV off (root mean square), where 0.5 was allowed and predicting no change gives 0.70. A change of insulator was 0.69 eV off for electrons, against 0.64, and 0.87 for holes, against 0.92. Without silica, both were about twice as far off as predicting no change. Against internal photoemission, the conduction edges of insulators other than silica lay 0.5 eV too low on silicon, on average, and 0.5 eV too high on germanium. Barriers for holes were 0.7 eV too high on average, and Al₂O₃'s and HfO₂'s on silicon 0.9 to 2.3 eV too high. Nine of the alloy channels weren't compared, SiGe among them. The channel's gap, which the barrier for electrons subtracts, is unchecked, as are the density, the permittivity and the bonds.", "properties": {}}, "caveats": ["The potential feels no long-range field, and it sets where the ions near the interface end up, and so the interface's dipole. Melting eight pairs again in r²SCAN moved their mean barriers by up to 0.7 eV, and the standard errors leave that out.", "A stack has a gap if r²SCAN gives it over 0.3 eV at its one k-point. The others are averaged in, and the mean is unsound if they are the majority.", "By our own rule, a cell is partly crystallised if its cations' strongest Bragg peak is over half a perfect crystal's. Glassy ones have 0.15 to 0.4 of it, and some lie between.", "The hybrid's gaps of these glasses can miss those of real films by about 2 eV either way. Silica's is 9.9 eV against a measured 8.9 (Afanas'ev and Stesmans, 2000)."], "this_stack": {"electron_barrier_ev": 4.21, "hole_barrier_ev": 4.304, "r2scan_gap_at_one_k_point_ev": 0.398}, "mean_of_all_stacks": {"electron_barrier_ev": 4.403, "hole_barrier_ev": 4.111, "percent_with_a_gap": 80.0}, "partly_crystallised": false, "strongest_bragg_peak_of_the_cations": 0.203, "mean_atom_of_the_channel_faces": {"bonds_to_insulator_anions": 2.0, "bonds_to_insulator_cations": 0.0, "bonds_along_the_face": 0.0, "share_with_under_four_bonds": 0.188}, "largest_force_left_ev_angstrom": 0.457, "quench_ps": 13.8, "structure_from_learned_potential": {"lattice_angstrom": [[11.361, 0.0, 0.0], [0.0, 11.361, 0.0], [0.0, 0.0, 33.349]], "sites_fractional": [["Ge", 0.9933, 0.9951, 0.4191], ["Ge", 0.1858, 0.2155, 0.4263], ["Ge", 0.0309, 0.5576, 0.4382], ["Ge", 0.2674, 0.756, 0.4351], ["Ge", 0.4713, 0.9974, 0.4262], ["Ge", 0.7506, 0.2549, 0.4109], ["Ge", 0.5647, 0.6255, 0.4383], ["Ge", 0.784, 0.7947, 0.4207], ["Ge", 0.1084, 0.387, 0.3887], ["Ge", 0.3589, 0.1362, 0.3853], ["Ge", 0.1381, 0.8702, 0.3855], ["Ge", 0.3874, 0.6406, 0.3864], ["Ge", 0.6061, 0.4025, 0.3926], ["Ge", 0.876, 0.1211, 0.3756], ["Ge", 0.6265, 0.896, 0.3837], ["Ge", 0.8868, 0.636, 0.3855], ["Ge", 0.0032, 0.2585, 0.34], ["Ge", 0.251, 0.0017, 0.3413], ["Ge", 0.0093, 0.7532, 0.3412], ["Ge", 0.2549, 0.5002, 0.3452], ["Ge", 0.4991, 0.2593, 0.3445], ["Ge", 0.7482, 0.001, 0.3371], ["Ge", 0.5072, 0.7593, 0.3411], ["Ge", 0.7524, 0.5016, 0.345], ["Ge", 0.125, 0.125, 0.2981], ["Ge", 0.375, 0.375, 0.2981], ["Ge", 0.125, 0.625, 0.2981], ["Ge", 0.375, 0.875, 0.2981], ["Ge", 0.625, 0.125, 0.2981], ["Ge", 0.875, 0.375, 0.2981], ["Ge", 0.625, 0.625, 0.2981], ["Ge", 0.875, 0.875, 0.2981], ["Ge", 0.0, 0.0, 0.2555], ["Ge", 0.25, 0.25, 0.2555], ["Ge", 0.0, 0.5, 0.2555], ["Ge", 0.25, 0.75, 0.2555], ["Ge", 0.5, 0.0, 0.2555], ["Ge", 0.75, 0.25, 0.2555], ["Ge", 0.5, 0.5, 0.2555], ["Ge", 0.75, 0.75, 0.2555], ["Ge", 0.125, 0.375, 0.2129], ["Ge", 0.375, 0.125, 0.2129], ["Ge", 0.125, 0.875, 0.2129], ["Ge", 0.375, 0.625, 0.2129], ["Ge", 0.625, 0.375, 0.2129], ["Ge", 0.875, 0.125, 0.2129], ["Ge", 0.625, 0.875, 0.2129], ["Ge", 0.875, 0.625, 0.2129], ["Ge", 0.0, 0.25, 0.1703], ["Ge", 0.25, 0.0, 0.1703], ["Ge", 0.0, 0.75, 0.1703], ["Ge", 0.25, 0.5, 0.1703], ["Ge", 0.5, 0.25, 0.1703], ["Ge", 0.75, 0.0, 0.1703], ["Ge", 0.5, 0.75, 0.1703], ["Ge", 0.75, 0.5, 0.1703], ["Ge", 0.125, 0.125, 0.1277], ["Ge", 0.375, 0.375, 0.1277], ["Ge", 0.125, 0.625, 0.1277], ["Ge", 0.375, 0.875, 0.1277], ["Ge", 0.625, 0.125, 0.1277], ["Ge", 0.875, 0.375, 0.1277], ["Ge", 0.625, 0.625, 0.1277], ["Ge", 0.875, 0.875, 0.1277], ["Ge", 0.9929, 0.0026, 0.0853], ["Ge", 0.2568, 0.2453, 0.0843], ["Ge", 0.0081, 0.495, 0.0878], ["Ge", 0.2483, 0.7513, 0.0866], ["Ge", 0.5104, 0.9887, 0.0839], ["Ge", 0.7532, 0.2465, 0.0826], ["Ge", 0.5012, 0.4979, 0.0852], ["Ge", 0.7465, 0.7536, 0.0844], ["Ge", 0.142, 0.3837, 0.0448], ["Ge", 0.3809, 0.1135, 0.0432], ["Ge", 0.1084, 0.8686, 0.0466], ["Ge", 0.3887, 0.64, 0.0455], ["Ge", 0.6313, 0.3802, 0.0405], ["Ge", 0.8771, 0.1164, 0.0371], ["Ge", 0.6404, 0.879, 0.0343], ["Ge", 0.8763, 0.6164, 0.0498], ["Ge", 0.0043, 0.2702, 0.0064], ["Ge", 0.254, 0.9685, 0.0079], ["Ge", 0.0075, 0.7188, 0.0049], ["Ge", 0.2452, 0.5371, 0.003], ["Ge", 0.5318, 0.2218, 0.0033], ["Ge", 0.7519, 0.0566, 0.9737], ["Ge", 0.5676, 0.6825, 0.0054], ["Ge", 0.7941, 0.4782, 0.0016], ["O", 0.9837, 0.5487, 0.9166], ["Si", 0.7019, 0.3897, 0.5612], ["O", 0.7368, 0.4308, 0.69], ["O", 0.3026, 0.1468, 0.6895], ["Si", 0.9798, 0.808, 0.7909], ["Hf", 0.9072, 0.3266, 0.7984], ["O", 0.8022, 0.3591, 0.5946], ["O", 0.2823, 0.9182, 0.6836], ["O", 0.1233, 0.6244, 0.9904], ["O", 0.9554, 0.7895, 0.5921], ["O", 0.3049, 0.6795, 0.755], ["Si", 0.2111, 0.3507, 0.8227], ["O", 0.7177, 0.7949, 0.5856], ["O", 0.474, 0.0567, 0.5566], ["O", 0.6419, 0.4412, 0.7899], ["Si", 0.9359, 0.0655, 0.5503], ["O", 0.6362, 0.106, 0.0067], ["Si", 0.4214, 0.5653, 0.9303], ["Si", 0.9024, 0.4545, 0.6013], ["Si", 0.6496, 0.5847, 0.7871], ["O", 0.4194, 0.2224, 0.6111], ["Hf", 0.5512, 0.9766, 0.899], ["O", 0.955, 0.1705, 0.7764], ["O", 0.2113, 0.0211, 0.9611], ["Si", 0.7183, 0.2873, 0.6898], ["O", 0.1388, 0.2963, 0.7191], ["Si", 0.3937, 0.7462, 0.8711], ["O", 0.8624, 0.8083, 0.7624], ["O", 0.4591, 0.9347, 0.9483], ["O", 0.2048, 0.1605, 0.9001], ["Si", 0.8787, 0.6318, 0.9311], ["Si", 0.805, 0.935, 0.7512], ["O", 0.488, 0.5801, 0.7033], ["O", 0.6971, 0.7008, 0.4532], ["O", 0.5984, 0.3017, 0.8783], ["O", 0.4981, 0.0593, 0.475], ["Si", 0.3788, 0.8207, 0.9492], ["Si", 0.6392, 0.2268, 0.8395], ["O", 0.0249, 0.9443, 0.7923], ["O", 0.8709, 0.0673, 0.8673], ["O", 0.2975, 0.241, 0.8348], ["O", 0.4903, 0.3676, 0.7336], ["O", 0.8489, 0.5782, 0.6204], ["O", 0.6891, 0.9686, 0.9367], ["Si", 0.0106, 0.0534, 0.7601], ["O", 0.4255, 0.0911, 0.882], ["O", 0.6841, 0.2579, 0.7368], ["O", 0.757, 0.3337, 0.5205], ["O", 0.5457, 0.241, 0.9513], ["Si", 0.9087, 0.1463, 0.906], ["O", 0.9393, 0.1401, 0.5917], ["Si", 0.8085, 0.5136, 0.7224], ["O", 0.7171, 0.6548, 0.823], ["O", 0.2609, 0.0634, 0.5874], ["O", 0.3781, 0.3091, 0.9039], ["O", 0.5367, 0.8007, 0.6889], ["O", 0.0088, 0.0634, 0.9274], ["O", 0.1979, 0.4465, 0.8588], ["Si", 0.1653, 0.1634, 0.7029], ["Si", 0.4121, 0.7256, 0.7826], ["O", 0.8039, 0.6909, 0.8953], ["O", 0.1751, 0.4545, 0.5259], ["O", 0.8321, 0.2132, 0.6782], ["O", 0.0743, 0.3109, 0.8207], ["Si", 0.4416, 0.4473, 0.6969], ["Si", 0.0784, 0.7284, 0.6015], ["O", 0.1097, 0.2318, 0.969], ["Si", 0.5434, 0.8933, 0.725], ["O", 0.3871, 0.8711, 0.4352], ["O", 0.3075, 0.5172, 0.9543], ["O", 0.5603, 0.6414, 0.6325], ["O", 0.9041, 0.595, 0.6986], ["O", 0.9622, 0.2724, 0.8956], ["O", 0.9307, 0.7615, 0.8338], ["O", 0.477, 0.014, 0.7132], ["O", 0.0114, 0.5852, 0.4907], ["O", 0.9811, 0.4275, 0.6418], ["O", 0.1198, 0.6605, 0.5607], ["Si", 0.3737, 0.0258, 0.6801], ["Si", 0.9529, 0.5663, 0.655], ["Si", 0.8704, 0.2739, 0.4987], ["O", 0.0799, 0.1244, 0.6671], ["Si", 0.4155, 0.7282, 0.5104], ["O", 0.5243, 0.4667, 0.932], ["O", 0.5844, 0.3373, 0.5817], ["O", 0.1741, 0.8173, 0.6217], ["O", 0.7823, 0.0082, 0.7927], ["Hf", 0.6049, 0.6669, 0.5781], ["O", 0.3072, 0.8261, 0.9911], ["O", 0.2888, 0.0287, 0.5111], ["O", 0.4097, 0.6086, 0.8845], ["O", 0.8078, 0.1663, 0.9405], ["O", 0.6193, 0.2482, 0.6567], ["O", 0.1767, 0.2229, 0.5416], ["O", 0.4791, 0.8409, 0.7647], ["Si", 0.5264, 0.3054, 0.625], ["Si", 0.5132, 0.3313, 0.9155], ["O", 0.0835, 0.7242, 0.7757], ["O", 0.2225, 0.2951, 0.4702], ["O", 0.35, 0.755, 0.8257], ["O", 0.7783, 0.5578, 0.9568], ["O", 0.4981, 0.6349, 0.4851], ["O", 0.9092, 0.0042, 0.7264], ["O", 0.681, 0.528, 0.5548], ["O", 0.7391, 0.8746, 0.8544], ["Si", 0.8365, 0.8685, 0.5933], ["O", 0.9723, 0.4839, 0.5609], ["Si", 0.4308, 0.0012, 0.5137], ["O", 0.4619, 0.6935, 0.9547], ["O", 0.8817, 0.1397, 0.5131], ["O", 0.4724, 0.4122, 0.651], ["Si", 0.3986, 0.0889, 0.5968], ["O", 0.929, 0.7401, 0.9599], ["O", 0.1269, 0.5337, 0.736], ["O", 0.8855, 0.8985, 0.4442], ["O", 0.8427, 0.9447, 0.6346], ["O", 0.1542, 0.7441, 0.7005], ["O", 0.5139, 0.6283, 0.7887], ["O", 0.4429, 0.6832, 0.5554], ["O", 0.2874, 0.7274, 0.4882], ["O", 0.3075, 0.7963, 0.9076], ["O", 0.8486, 0.9556, 0.5549], ["O", 0.258, 0.3951, 0.7792], ["Hf", 0.9202, 0.097, 0.6484], ["O", 0.9018, 0.3729, 0.9869], ["Si", 0.7974, 0.7412, 0.8504], ["Si", 0.3286, 0.1946, 0.8792], ["O", 0.5126, 0.823, 0.8759], ["O", 0.647, 0.0818, 0.8527], ["Si", 0.1339, 0.1205, 0.9391], ["O", 0.6809, 0.9233, 0.7299], ["O", 0.3021, 0.442, 0.7009], ["O", 0.7196, 0.6045, 0.7452], ["Si", 0.5899, 0.3275, 0.765], ["Si", 0.4828, 0.6829, 0.6697], ["O", 0.8778, 0.428, 0.752], ["Si", 0.7706, 0.008, 0.8403], ["Si", 0.2051, 0.414, 0.7344], ["O", 0.3476, 0.7071, 0.6572], ["O", 0.9122, 0.4637, 0.8375], ["Si", 0.1673, 0.67, 0.7414], ["O", 0.5505, 0.2402, 0.8015], ["O", 0.1588, 0.6348, 0.4271], ["O", 0.7697, 0.2564, 0.8268], ["O", 0.8405, 0.289, 0.4516], ["O", 0.4342, 0.014, 0.6361], ["O", 0.0645, 0.638, 0.6391], ["O", 0.1378, 0.0731, 0.7398], ["Hf", 0.0273, 0.4255, 0.8764], ["Si", 0.2383, 0.7952, 0.665], ["O", 0.0698, 0.0196, 0.5407], ["Si", 0.1969, 0.0817, 0.5443], ["O", 0.0023, 0.3278, 0.5014], ["Si", 0.071, 0.551, 0.5338], ["Si", 0.144, 0.3233, 0.5097], ["O", 0.0827, 0.1055, 0.4451], ["O", 0.4637, 0.8633, 0.5133]]}, "structure_after_r2scan": {"lattice_angstrom": [[11.361, 0.0, 0.0], [0.0, 11.361, 0.0], [0.0, 0.0, 33.349]], "sites_fractional": [["Ge", 0.9988, 0.0095, 0.4175], ["Ge", 0.1939, 0.2229, 0.4258], ["Ge", 0.0474, 0.5703, 0.4322], ["Ge", 0.3097, 0.699, 0.4368], ["Ge", 0.4572, 0.9675, 0.4246], ["Ge", 0.7376, 0.2839, 0.4057], ["Ge", 0.6097, 0.6676, 0.4507], ["Ge", 0.8045, 0.8072, 0.4253], ["Ge", 0.115, 0.3876, 0.387], ["Ge", 0.3615, 0.1281, 0.3865], ["Ge", 0.1261, 0.8786, 0.381], ["Ge", 0.4087, 0.5906, 0.382], ["Ge", 0.5807, 0.4212, 0.387], ["Ge", 0.8684, 0.1278, 0.3771], ["Ge", 0.6285, 0.8807, 0.3865], ["Ge", 0.8882, 0.6426, 0.386], ["Ge", 0.0006, 0.258, 0.3403], ["Ge", 0.2514, 0.0022, 0.34], ["Ge", 0.0052, 0.7544, 0.3388], ["Ge", 0.2509, 0.4993, 0.3417], ["Ge", 0.4981, 0.2551, 0.3432], ["Ge", 0.7443, 0.9987, 0.3389], ["Ge", 0.5041, 0.749, 0.3425], ["Ge", 0.7524, 0.5039, 0.3449], ["Ge", 0.125, 0.125, 0.2981], ["Ge", 0.375, 0.375, 0.2981], ["Ge", 0.125, 0.625, 0.2981], ["Ge", 0.375, 0.875, 0.2981], ["Ge", 0.625, 0.125, 0.2981], ["Ge", 0.875, 0.375, 0.2981], ["Ge", 0.625, 0.625, 0.2981], ["Ge", 0.875, 0.875, 0.2981], ["Ge", 0.0, 0.0, 0.2555], ["Ge", 0.25, 0.25, 0.2555], ["Ge", 0.0, 0.5, 0.2555], ["Ge", 0.25, 0.75, 0.2555], ["Ge", 0.5, 0.0, 0.2555], ["Ge", 0.75, 0.25, 0.2555], ["Ge", 0.5, 0.5, 0.2555], ["Ge", 0.75, 0.75, 0.2555], ["Ge", 0.125, 0.375, 0.2129], ["Ge", 0.375, 0.125, 0.2129], ["Ge", 0.125, 0.875, 0.2129], ["Ge", 0.375, 0.625, 0.2129], ["Ge", 0.625, 0.375, 0.2129], ["Ge", 0.875, 0.125, 0.2129], ["Ge", 0.625, 0.875, 0.2129], ["Ge", 0.875, 0.625, 0.2129], ["Ge", 0.0, 0.25, 0.1703], ["Ge", 0.25, 0.0, 0.1703], ["Ge", 0.0, 0.75, 0.1703], ["Ge", 0.25, 0.5, 0.1703], ["Ge", 0.5, 0.25, 0.1703], ["Ge", 0.75, 0.0, 0.1703], ["Ge", 0.5, 0.75, 0.1703], ["Ge", 0.75, 0.5, 0.1703], ["Ge", 0.125, 0.125, 0.1277], ["Ge", 0.375, 0.375, 0.1277], ["Ge", 0.125, 0.625, 0.1277], ["Ge", 0.375, 0.875, 0.1277], ["Ge", 0.625, 0.125, 0.1277], ["Ge", 0.875, 0.375, 0.1277], ["Ge", 0.625, 0.625, 0.1277], ["Ge", 0.875, 0.875, 0.1277], ["Ge", 0.9919, 0.0027, 0.0845], ["Ge", 0.2535, 0.2488, 0.0845], ["Ge", 0.0044, 0.4987, 0.0876], ["Ge", 0.2479, 0.7519, 0.0861], ["Ge", 0.4956, 0.002, 0.0845], ["Ge", 0.7544, 0.2445, 0.0816], ["Ge", 0.504, 0.4948, 0.0852], ["Ge", 0.7443, 0.7516, 0.0847], ["Ge", 0.1384, 0.387, 0.0447], ["Ge", 0.3701, 0.1195, 0.0395], ["Ge", 0.1051, 0.8658, 0.0455], ["Ge", 0.3914, 0.6372, 0.0464], ["Ge", 0.6321, 0.3766, 0.0388], ["Ge", 0.8764, 0.1154, 0.0342], ["Ge", 0.5927, 0.8535, 0.042], ["Ge", 0.8736, 0.6175, 0.0473], ["Ge", 0.0036, 0.2717, 0.0052], ["Ge", 0.2462, 0.9682, 0.0064], ["Ge", 0.0063, 0.7185, 0.0024], ["Ge", 0.2434, 0.5393, 0.0022], ["Ge", 0.5303, 0.2191, 0.0019], ["Ge", 0.7471, 0.0633, 0.9701], ["Ge", 0.5669, 0.6771, 0.9997], ["Ge", 0.7942, 0.4752, 0.9996], ["O", 0.9769, 0.5482, 0.9126], ["Si", 0.6891, 0.3794, 0.5572], ["O", 0.7155, 0.4313, 0.6869], ["O", 0.28, 0.1421, 0.6829], ["Si", 0.9616, 0.8063, 0.7855], ["Hf", 0.8963, 0.3265, 0.7936], ["O", 0.7962, 0.3596, 0.5888], ["O", 0.2675, 0.91, 0.6822], ["O", 0.1239, 0.627, 0.9876], ["O", 0.9499, 0.8148, 0.5811], ["O", 0.2863, 0.6695, 0.7549], ["Si", 0.1996, 0.3423, 0.8185], ["O", 0.711, 0.7999, 0.5785], ["O", 0.4563, 0.0559, 0.5542], ["O", 0.6246, 0.4416, 0.7876], ["Si", 0.9191, 0.074, 0.539], ["O", 0.6316, 0.1003, 0.0048], ["Si", 0.4158, 0.5625, 0.9284], ["Si", 0.8837, 0.4676, 0.5938], ["Si", 0.6331, 0.5855, 0.7854], ["O", 0.4037, 0.2197, 0.6089], ["Hf", 0.5447, 0.9743, 0.8968], ["O", 0.9419, 0.1719, 0.7701], ["O", 0.2013, 0.0148, 0.959], ["Si", 0.7036, 0.2872, 0.6871], ["O", 0.1188, 0.2931, 0.7117], ["Si", 0.3816, 0.7447, 0.87], ["O", 0.8404, 0.8071, 0.7589], ["O", 0.454, 0.9331, 0.946], ["O", 0.1988, 0.1581, 0.8987], ["Si", 0.8737, 0.6312, 0.9286], ["Si", 0.7829, 0.9353, 0.7499], ["O", 0.4712, 0.5771, 0.7008], ["O", 0.7448, 0.7333, 0.4676], ["O", 0.5918, 0.3014, 0.876], ["O", 0.4851, 0.0188, 0.4744], ["Si", 0.3728, 0.82, 0.9482], ["Si", 0.6316, 0.2264, 0.8371], ["O", 0.0096, 0.9417, 0.7853], ["O", 0.8651, 0.0677, 0.8652], ["O", 0.2872, 0.2356, 0.8325], ["O", 0.4775, 0.3637, 0.7305], ["O", 0.8149, 0.5852, 0.6132], ["O", 0.6842, 0.9693, 0.9346], ["Si", 0.9885, 0.051, 0.7535], ["O", 0.4192, 0.0892, 0.8798], ["O", 0.6729, 0.2573, 0.7343], ["O", 0.7428, 0.3243, 0.516], ["O", 0.5399, 0.2379, 0.9494], ["Si", 0.9021, 0.1505, 0.9033], ["O", 0.9183, 0.1548, 0.5792], ["Si", 0.7877, 0.5146, 0.7192], ["O", 0.7034, 0.6546, 0.821], ["O", 0.2419, 0.065, 0.5829], ["O", 0.3726, 0.3073, 0.9013], ["O", 0.5203, 0.8003, 0.6894], ["O", 0.9996, 0.0687, 0.9264], ["O", 0.1894, 0.4445, 0.8525], ["Si", 0.142, 0.161, 0.6946], ["Si", 0.3909, 0.7236, 0.7819], ["O", 0.7973, 0.6901, 0.8929], ["O", 0.162, 0.4604, 0.5264], ["O", 0.8199, 0.2213, 0.6725], ["O", 0.0622, 0.304, 0.8173], ["Si", 0.4283, 0.4436, 0.6938], ["Si", 0.0623, 0.744, 0.5966], ["O", 0.1098, 0.2299, 0.9685], ["Si", 0.5183, 0.895, 0.7249], ["O", 0.3476, 0.8508, 0.4308], ["O", 0.3045, 0.5142, 0.9535], ["O", 0.568, 0.6456, 0.6342], ["O", 0.8744, 0.6006, 0.6933], ["O", 0.9563, 0.2752, 0.8923], ["O", 0.9171, 0.7621, 0.8293], ["O", 0.4554, 0.0153, 0.7105], ["O", 0.0227, 0.5984, 0.4844], ["O", 0.9637, 0.4498, 0.6341], ["O", 0.1098, 0.6687, 0.558], ["Si", 0.3534, 0.0212, 0.677], ["Si", 0.9188, 0.582, 0.6489], ["Si", 0.8604, 0.2844, 0.4914], ["O", 0.0606, 0.1296, 0.6564], ["Si", 0.4132, 0.7181, 0.5187], ["O", 0.5191, 0.4645, 0.9298], ["O", 0.576, 0.3246, 0.5796], ["O", 0.1673, 0.8172, 0.6181], ["O", 0.7729, 0.0083, 0.792], ["Hf", 0.6117, 0.6593, 0.5791], ["O", 0.306, 0.8271, 0.9907], ["O", 0.2724, 0.052, 0.5059], ["O", 0.4012, 0.607, 0.883], ["O", 0.7971, 0.1733, 0.9363], ["O", 0.6038, 0.2419, 0.655], ["O", 0.1542, 0.2312, 0.5404], ["O", 0.4474, 0.843, 0.7632], ["Si", 0.5131, 0.2997, 0.6228], ["Si", 0.5074, 0.3285, 0.9136], ["O", 0.0612, 0.72, 0.7688], ["O", 0.2177, 0.3072, 0.47], ["O", 0.3307, 0.7516, 0.8253], ["O", 0.7747, 0.5575, 0.955], ["O", 0.5396, 0.6885, 0.497], ["O", 0.881, 0.0035, 0.7229], ["O", 0.6653, 0.5168, 0.5504], ["O", 0.7288, 0.8745, 0.8534], ["Si", 0.8242, 0.8829, 0.5836], ["O", 0.9489, 0.505, 0.5531], ["Si", 0.403, 0.996, 0.5136], ["O", 0.4563, 0.6916, 0.9528], ["O", 0.8766, 0.1451, 0.4991], ["O", 0.4621, 0.4103, 0.6478], ["Si", 0.3795, 0.0869, 0.5942], ["O", 0.927, 0.7381, 0.9572], ["O", 0.1117, 0.5245, 0.733], ["O", 0.9023, 0.9141, 0.4459], ["O", 0.8286, 0.9614, 0.6244], ["O", 0.1492, 0.7261, 0.6949], ["O", 0.4987, 0.6323, 0.7872], ["O", 0.4417, 0.6703, 0.5627], ["O", 0.3103, 0.6666, 0.4889], ["O", 0.2988, 0.7935, 0.9074], ["O", 0.8269, 0.9682, 0.5443], ["O", 0.243, 0.3784, 0.7736], ["Hf", 0.9016, 0.1153, 0.6364], ["O", 0.9031, 0.374, 0.9838], ["Si", 0.7863, 0.7402, 0.8481], ["Si", 0.3215, 0.1923, 0.8771], ["O", 0.5002, 0.8231, 0.8728], ["O", 0.6404, 0.0831, 0.8515], ["Si", 0.1278, 0.1193, 0.9379], ["O", 0.6534, 0.9272, 0.7328], ["O", 0.2886, 0.4347, 0.6967], ["O", 0.7, 0.6041, 0.7429], ["Si", 0.5771, 0.3261, 0.7626], ["Si", 0.4753, 0.6822, 0.6681], ["O", 0.8622, 0.43, 0.7476], ["Si", 0.7627, 0.0079, 0.8395], ["Si", 0.1895, 0.405, 0.7295], ["O", 0.3438, 0.7063, 0.6512], ["O", 0.9054, 0.4646, 0.8323], ["Si", 0.1524, 0.6609, 0.7378], ["O", 0.5415, 0.2375, 0.7992], ["O", 0.1607, 0.6815, 0.4215], ["O", 0.761, 0.2575, 0.8234], ["O", 0.8309, 0.3234, 0.4456], ["O", 0.4122, 0.0076, 0.6327], ["O", 0.021, 0.6668, 0.6346], ["O", 0.1105, 0.0668, 0.7294], ["Hf", 0.0194, 0.4272, 0.8716], ["Si", 0.2309, 0.788, 0.6611], ["O", 0.054, 0.0251, 0.5335], ["Si", 0.1781, 0.0911, 0.5404], ["O", 0.9915, 0.3391, 0.4967], ["Si", 0.062, 0.5623, 0.5299], ["Si", 0.1315, 0.3324, 0.508], ["O", 0.088, 0.116, 0.4431], ["O", 0.3907, 0.8577, 0.5211]]}, "definitions": "The barrier for holes is the channel's valence edge less the insulator's, and that for electrons is the insulator's conduction edge less the channel's. By our own rule, the glass's valence edge passes over one filled level for every 20 anions, which in oxides usually puts it 0.2 to 0.7 eV under the highest, and with nitrogen can put it further. Its conduction edge passes over up to as many empty levels that are spread over fewer than ten atoms.", "run_times": ["r²SCAN and HSE06 on the channel's crystal in our DFT code (8 atoms): 44 s on 16 vCPUs (Intel Xeon).", "melt, quench and vibrations of the glass with PET-MAD, 6 runs (114 atoms): 2,569 to 2,647 s each on 4 vCPUs (AMD EPYC).", "r²SCAN relaxation of the glass in our DFT code, 6 runs (114 atoms): 123 to 323 s each on 16 vCPUs (AMD EPYC, Intel Xeon).", "levels of the glass in our DFT code, once with HSE06 and twice with dielectric-dependent PBE0, 6 runs (114 atoms): 223 to 369 s each on 16 vCPUs (AMD EPYC, Intel Xeon).", "melt and quench of the insulator on the channel with PET-MAD, 10 runs (245 atoms): 665 to 1,480 s each on 16 vCPUs (AMD EPYC, Intel Xeon).", "r²SCAN relaxation of the stack in our DFT code, 10 runs (245 atoms): 317 to 953 s each on 16 vCPUs (AMD EPYC, Intel Xeon)."]}